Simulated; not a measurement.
{"formula": "Cs4OsO6", "space_group": "R-3c", "property": "effective masses", "method": {"name": "r²SCAN without spin–orbit coupling or phonons, as the bare bands' conductivity masses, averaged over each edge's carriers at 300 K", "program": "The DFT code and BoltzTraP2 26.3.1"}, "notes": ["A carrier's mass is the harmonic mean over directions.", "The distance to the next band is the least at one k-point, among the states within 0.1 eV of the edge.", "Spin–orbit coupling on its heavy atoms can change the masses markedly.", "The remaining notes are on the crystal's structure and ground state.", "The gap in r²SCAN is typically 20 to 30% too narrow, by our tests.", "With spin–orbit coupling a gap in r²SCAN is usually too narrow, so it needn't be nearer the real one than the gap without."], "caution": "Some of these results are doubtful; see the notes after them.", "structure": {"cell": {"a": 10.968, "c": 14.227}, "sites": [["Cs", "6a", 0, 0, 0.25], ["Cs", "18e", 0.3603, 0, 0.25], ["Os", "6b", 0, 0, 0], ["O", "36f", 0.0116, 0.144, 0.4244]], "relaxed_in": "r²SCAN", "starting_structure": "a calculated one from the Alexandria database"}, "values": {"electron_mass_mₑ": 3.6, "electron_masses_by_direction_mₑ": {"in the ab plane": 4.5, "along c": 2.5}, "electron_density_of_states_mass_mₑ": 6.3, "effective_density_of_conduction_states_at_300_K_per_cm3": 4e+20, "conduction_bottom_at": "Γ", "distance_to_the_next_conduction_band_eV": 0.0, "hole_mass_mₑ": 9.8, "hole_masses_by_direction_mₑ": {"in the ab plane": 14, "along c": 6.2}, "hole_density_of_states_mass_mₑ": 14, "effective_density_of_valence_states_at_300_K_per_cm3": 1.3e+21, "valence_top_at": "Γ", "distance_to_the_next_valence_band_eV": 0.0}, "ground_state": {"method": "r²SCAN", "program": "dft", "energy_above_hull_meV_per_atom": 0, "magnetic_order": "none"}, "notes_on_the_results": {"notes": ["Two bands meet at the conduction bottom, to within 5 meV.", "Two bands meet at the valence top, to within 5 meV."], "on_the_method": {"known_error": "We have no test on bands as narrow as its electrons' and holes', whose masses depend strongly on the functional, and whose real carriers often hop as small polarons."}}, "run_times": {"this_property": ["r²SCAN single point with band energies (22 atoms, 3×3×3 k-mesh, bands at 16 k-points): 28 s on 4 vCPUs (Intel Xeon).", "r²SCAN single point with band energies, 4 runs (22 atoms, 3×3×3 k-mesh): from 17 s (bands at 106 k-points) to 31 s (bands at 320 k-points) on 16 vCPUs, summing to 1.7 min.", "BoltzTraP2, band interpolation and Boltzmann transport (22 atoms, 15 bands, 356 irreducible k-points): 5 s on 4 vCPUs (AMD EPYC).", "Together these used 30 vCPU-minutes."]}}